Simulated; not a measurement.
{"formula": "Nb4Al", "space_group": "Fmmm", "property": "electric field gradients and quadrupole couplings", "method": {"name": "r²SCAN", "program": "dft", "known_error": "In our tests on 74 crystals, 83 quadrupole couplings of various elements lay typically 10% from the measured ones, and within 25% four times in five, though small ones can be far off."}, "notes": ["The gradients are for atoms at rest. Vzz is the tensor's principal value of largest size. A coupling is the size of eQVzz/h, for the isotope's tabulated quadrupole moment Q (Stone, IAEA, INDC(NDS)-0833, 2021). A site's number counts its element's sites in the structure's order."], "caution": "Some of these results are doubtful; see the notes after them.", "structure": {"cell": {"a": 3.404, "b": 4.445, "c": 23.198}, "sites": [["Nb", "8i", 0, 0, 0.1991], ["Nb", "8i", 0, 0, 0.4044], ["Al", "4a", 0, 0, 0]], "relaxed_in": "r²SCAN", "starting_structure": "a calculated one from the Alexandria database"}, "values": {"sites": {"Nb1": {"Vzz_1e21_V_per_m2": -2.08, "asymmetry": 0.12, "isotope": "93Nb", "quadrupole_coupling_size_MHz": 16.1, "highest_NQR_line_MHz": 2.68}, "Nb2": {"Vzz_1e21_V_per_m2": -4.77, "asymmetry": 0.12, "isotope": "93Nb", "quadrupole_coupling_size_MHz": 36.9, "highest_NQR_line_MHz": 6.14}, "Al": {"Vzz_1e21_V_per_m2": -2.69, "asymmetry": 0.2, "Vzz_axis": "along c", "isotope": "27Al", "quadrupole_coupling_size_MHz": 9.52, "highest_NQR_line_MHz": 2.83}}}, "ground_state": {"method": "r²SCAN", "program": "dft", "energy_above_hull_meV_per_atom": 84, "magnetic_order": "none"}, "notes_on_the_results": {"notes": ["By Löwdin's projections, Al's p orbital along the axis of Vzz holds 0.88 electrons, and the two across it 0.70 each on average. These counts move charge from anions to cations, so they compare only between sites with like neighbours, and to about 0.03 electron. In our tests an imbalance of under 0.2 electron followed the gradient poorly.", "At Nb1 and Nb2, a coarser mesh of k-points may change the gradient by up to a quarter, or by 0.04 × 10²¹ V/m² where it is small."]}, "run_times": {"this_property": ["r²SCAN single point with electric field gradients (5 atoms, 4,375 k-points): 10 s on 16 vCPUs (AMD EPYC).", "r²SCAN single point with electric field gradients (5 atoms, 2,240 k-points): 27 s on 4 vCPUs (AMD EPYC).", "r²SCAN single point (5 atoms, 945 k-points): 16 s on 4 vCPUs (AMD EPYC).", "Together these used 5.5 vCPU-minutes."]}}